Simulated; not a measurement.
{"material": "amorphous Sc₀.₆Nb₀.₄O₁.₉ on GaN", "family": "amorphous insulators on GaN and silicon carbide", "design": {"channel": "GaN", "host": "Sc", "guest": "Nb", "share": 0.4, "nitrogen": 0}, "what": "one periodic stack of amorphous Sc₀.₆Nb₀.₄O₁.₉ and GaN(0001), with two interfaces", "formula": "Ga120Nb15Sc23H18N120O81", "method": "Quenched from the melt with the learned potential PET-MAD, and partly relaxed in r²SCAN with the channel's inner planes held. The barriers use this stack's line-up, HSE06 edges for the channel, and dielectric-dependent PBE0 edges for the vibrating glass. The channel is two mirrored halves, whose backs are capped with hydrogen and face each other across a gap.", "check_against_measurements": {"summary": "Barriers for holes were compared with 18 photoemission values from three groups, mostly of simple oxides on GaN. A change of insulator within one group's values was 0.63 eV off, against 1.03 eV for predicting no change, but among the metal oxides alone it was hardly better than predicting no change. Barriers for electrons failed the same check (1.6 eV off, no better than no change), and oxynitrides, the interface's own dipole and the other properties are unchecked.", "properties": {"barrier for holes": {"bar": "missed, with an error in a change of 0.63 eV, where 0.5 was allowed and predicting no change gives 1.03", "least_change_taken_as_resolved": "0.65 eV"}}, "failed": {"barrier for electrons": "an error in a change of 1.63 eV, against a bar of 0.50 and 1.60 for predicting no change"}}, "caveats": ["The hybrid's gaps of these glasses can miss those of real films by about 2 eV either way. Silica's is 9.9 eV against a measured 8.9 (Afanas'ev and Stesmans, 2000), and MgO's barriers on GaN are 2.3 eV for holes and 0.1 for electrons, against a measured 1.2 and 2.8 (Supardan and colleagues, 2019)."], "caution": "Some of these results are doubtful; see the notes after them.", "quench_ps": 14.1, "barriers_ev": {"electrons": 0.965, "holes": 1.569}, "r2scan_gap_at_one_k_point_ev": 2.358, "largest_force_left_ev_angstrom": 0.092, "structure_from_learned_potential": {"lattice_angstrom": [[9.567, 5.524, 0.0], [-9.567, 5.524, 0.0], [0.0, 0.0, 49.403]], "sites_fractional": [["Ga", 0.0006, 0.5007, 0.5665], ["Ga", 0.1597, 0.8366, 0.5678], ["Ga", 0.9984, 0.0011, 0.5686], ["Ga", 0.1715, 0.3378, 0.5695], ["Ga", 0.3374, 0.6755, 0.5676], ["Ga", 0.3343, 0.1698, 0.5683], ["Ga", 0.5012, 0.5078, 0.5659], ["Ga", 0.6683, 0.8403, 0.5677], ["Ga", 0.5005, 0.0056, 0.5692], ["Ga", 0.663, 0.3338, 0.5681], ["Ga", 0.8332, 0.6703, 0.5662], ["Ga", 0.8383, 0.1714, 0.5673], ["N", 0.1681, 0.6723, 0.555], ["N", 0.332, 0.0016, 0.5557], ["N", 0.167, 0.1688, 0.556], ["N", 0.3322, 0.5058, 0.5548], ["N", 0.5021, 0.8411, 0.5551], ["N", 0.4981, 0.3367, 0.5546], ["N", 0.6686, 0.6748, 0.554], ["N", 0.8357, 0.0041, 0.5545], ["N", 0.6686, 0.1699, 0.5558], ["N", 0.8313, 0.4999, 0.5552], ["N", 0.9971, 0.8371, 0.5539], ["N", 0.005, 0.3358, 0.5544], ["Ga", 0.1672, 0.6677, 0.5155], ["Ga", 0.3332, 0.0, 0.5158], ["Ga", 0.1665, 0.167, 0.516], ["Ga", 0.3323, 0.5003, 0.5154], ["Ga", 0.5004, 0.8345, 0.5155], ["Ga", 0.4995, 0.3333, 0.5152], ["Ga", 0.6671, 0.6683, 0.5149], ["Ga", 0.834, 0.0003, 0.5153], ["Ga", 0.6669, 0.1668, 0.5157], ["Ga", 0.8329, 0.4996, 0.5154], ["Ga", 1.0, 0.8343, 0.5149], ["Ga", 0.0011, 0.3333, 0.5153], ["N", 0.0, 0.5, 0.5024], ["N", 0.1667, 0.8333, 0.5024], ["N", 0.0, 0.0, 0.5024], ["N", 0.1667, 0.3333, 0.5024], ["N", 0.3333, 0.6667, 0.5024], ["N", 0.3333, 0.1667, 0.5024], ["N", 0.5, 0.5, 0.5024], ["N", 0.6667, 0.8333, 0.5024], ["N", 0.5, 0.0, 0.5024], ["N", 0.6667, 0.3333, 0.5024], ["N", 0.8333, 0.6667, 0.5024], ["N", 0.8333, 0.1667, 0.5024], ["Ga", 0.0, 0.5, 0.4628], ["Ga", 0.1667, 0.8333, 0.4628], ["Ga", 0.0, 0.0, 0.4628], ["Ga", 0.1667, 0.3333, 0.4628], ["Ga", 0.3333, 0.6667, 0.4628], ["Ga", 0.3333, 0.1667, 0.4628], ["Ga", 0.5, 0.5, 0.4628], ["Ga", 0.6667, 0.8333, 0.4628], ["Ga", 0.5, 0.0, 0.4628], ["Ga", 0.6667, 0.3333, 0.4628], ["Ga", 0.8333, 0.6667, 0.4628], ["Ga", 0.8333, 0.1667, 0.4628], ["N", 0.1667, 0.6667, 0.4498], ["N", 0.3333, 1.0, 0.4498], ["N", 0.1667, 0.1667, 0.4498], ["N", 0.3333, 0.5, 0.4498], ["N", 0.5, 0.8333, 0.4498], ["N", 0.5, 0.3333, 0.4498], ["N", 0.6667, 0.6667, 0.4498], ["N", 0.8333, 1.0, 0.4498], ["N", 0.6667, 0.1667, 0.4498], ["N", 0.8333, 0.5, 0.4498], ["N", 0.0, 0.8333, 0.4498], ["N", 1.0, 0.3333, 0.4498], ["Ga", 0.1667, 0.6667, 0.4102], ["Ga", 0.3333, 1.0, 0.4102], ["Ga", 0.1667, 0.1667, 0.4102], ["Ga", 0.3333, 0.5, 0.4102], ["Ga", 0.5, 0.8333, 0.4102], ["Ga", 0.5, 0.3333, 0.4102], ["Ga", 0.6667, 0.6667, 0.4102], ["Ga", 0.8333, 1.0, 0.4102], ["Ga", 0.6667, 0.1667, 0.4102], ["Ga", 0.8333, 0.5, 0.4102], ["Ga", 0.0, 0.8333, 0.4102], ["Ga", 1.0, 0.3333, 0.4102], ["N", 0.0, 0.5, 0.3973], ["N", 0.1667, 0.8333, 0.3973], ["N", 0.0, 0.0, 0.3973], ["N", 0.1667, 0.3333, 0.3973], ["N", 0.3333, 0.6667, 0.3973], ["N", 0.3333, 0.1667, 0.3973], ["N", 0.5, 0.5, 0.3973], ["N", 0.6667, 0.8333, 0.3973], ["N", 0.5, 0.0, 0.3973], ["N", 0.6667, 0.3333, 0.3973], ["N", 0.8333, 0.6667, 0.3973], ["N", 0.8333, 0.1667, 0.3973], ["Ga", 0.0, 0.5, 0.3576], ["Ga", 0.1667, 0.8333, 0.3576], ["Ga", 0.0, 0.0, 0.3576], ["Ga", 0.1667, 0.3333, 0.3576], ["Ga", 0.3333, 0.6667, 0.3576], ["Ga", 0.3333, 0.1667, 0.3576], ["Ga", 0.5, 0.5, 0.3576], ["Ga", 0.6667, 0.8333, 0.3576], ["Ga", 0.5, 0.0, 0.3576], ["Ga", 0.6667, 0.3333, 0.3576], ["Ga", 0.8333, 0.6667, 0.3576], ["Ga", 0.8333, 0.1667, 0.3576], ["N", 0.1667, 0.6667, 0.3447], ["N", 0.3333, 1.0, 0.3447], ["N", 0.1667, 0.1667, 0.3447], ["N", 0.3333, 0.5, 0.3447], ["N", 0.5, 0.8333, 0.3447], ["N", 0.5, 0.3333, 0.3447], ["N", 0.6667, 0.6667, 0.3447], ["N", 0.8333, 1.0, 0.3447], ["N", 0.6667, 0.1667, 0.3447], ["N", 0.8333, 0.5, 0.3447], ["N", 0.0, 0.8333, 0.3447], ["N", 1.0, 0.3333, 0.3447], ["H", 0.3333, 1.0, 0.324], ["H", 0.1667, 0.1667, 0.324], ["H", 0.3333, 0.5, 0.324], ["H", 0.5, 0.8333, 0.324], ["H", 0.6667, 0.6667, 0.324], ["H", 0.6667, 0.1667, 0.324], ["H", 0.8333, 0.5, 0.324], ["H", 0.0, 0.8333, 0.324], ["H", 1.0, 0.3333, 0.324], ["Ga", 0.0038, 0.5022, 0.0006], ["Ga", 0.1689, 0.8353, 0.9994], ["Ga", 0.0046, 0.0044, 0.9999], ["Ga", 0.1683, 0.3352, 0.0007], ["Ga", 0.3362, 0.6694, 0.0002], ["Ga", 0.3338, 0.1677, 0.9994], ["Ga", 0.5028, 0.5024, 0.0], ["Ga", 0.6684, 0.8341, 0.9997], ["Ga", 0.5021, 0.0, 0.9998], ["Ga", 0.668, 0.3339, 0.9998], ["Ga", 0.8345, 0.67, 0.0009], ["Ga", 0.8372, 0.1708, 0.9995], ["N", 0.1692, 0.6679, 0.0135], ["N", 0.337, 0.0033, 0.0125], ["N", 0.1701, 0.17, 0.0136], ["N", 0.336, 0.502, 0.013], ["N", 0.5027, 0.8349, 0.0132], ["N", 0.5019, 0.3346, 0.0126], ["N", 0.6674, 0.6682, 0.0135], ["N", 0.8353, 0.0024, 0.012], ["N", 0.6689, 0.1682, 0.0127], ["N", 0.8348, 0.5014, 0.0126], ["N", 0.0016, 0.8363, 0.0128], ["N", 0.002, 0.3351, 0.0135], ["Ga", 0.1672, 0.6669, 0.0525], ["Ga", 0.334, 0.0006, 0.0521], ["Ga", 0.1675, 0.1672, 0.0526], ["Ga", 0.3338, 0.5004, 0.0524], ["Ga", 0.5004, 0.8335, 0.0525], ["Ga", 0.5001, 0.3334, 0.0522], ["Ga", 0.6665, 0.6668, 0.0527], ["Ga", 0.8337, 0.0004, 0.052], ["Ga", 0.667, 0.1668, 0.0523], ["Ga", 0.8335, 0.5, 0.0524], ["Ga", 0.0006, 0.8339, 0.0523], ["Ga", 0.0003, 0.3335, 0.0527], ["N", 0.0, 0.5, 0.0655], ["N", 0.1667, 0.8333, 0.0655], ["N", 0.0, 0.0, 0.0655], ["N", 0.1667, 0.3333, 0.0655], ["N", 0.3333, 0.6667, 0.0655], ["N", 0.3333, 0.1667, 0.0655], ["N", 0.5, 0.5, 0.0655], ["N", 0.6667, 0.8333, 0.0655], ["N", 0.5, 0.0, 0.0655], ["N", 0.6667, 0.3333, 0.0655], ["N", 0.8333, 0.6667, 0.0655], ["N", 0.8333, 0.1667, 0.0655], ["Ga", 0.0, 0.5, 0.1051], ["Ga", 0.1667, 0.8333, 0.1051], ["Ga", 0.0, 0.0, 0.1051], ["Ga", 0.1667, 0.3333, 0.1051], ["Ga", 0.3333, 0.6667, 0.1051], ["Ga", 0.3333, 0.1667, 0.1051], ["Ga", 0.5, 0.5, 0.1051], ["Ga", 0.6667, 0.8333, 0.1051], ["Ga", 0.5, 0.0, 0.1051], ["Ga", 0.6667, 0.3333, 0.1051], ["Ga", 0.8333, 0.6667, 0.1051], ["Ga", 0.8333, 0.1667, 0.1051], ["N", 0.1667, 0.6667, 0.1181], ["N", 0.3333, 1.0, 0.1181], ["N", 0.1667, 0.1667, 0.1181], ["N", 0.3333, 0.5, 0.1181], ["N", 0.5, 0.8333, 0.1181], ["N", 0.5, 0.3333, 0.1181], ["N", 0.6667, 0.6667, 0.1181], ["N", 0.8333, 1.0, 0.1181], ["N", 0.6667, 0.1667, 0.1181], ["N", 0.8333, 0.5, 0.1181], ["N", 0.0, 0.8333, 0.1181], ["N", 1.0, 0.3333, 0.1181], ["Ga", 0.1667, 0.6667, 0.1577], ["Ga", 0.3333, 1.0, 0.1577], ["Ga", 0.1667, 0.1667, 0.1577], ["Ga", 0.3333, 0.5, 0.1577], ["Ga", 0.5, 0.8333, 0.1577], ["Ga", 0.5, 0.3333, 0.1577], ["Ga", 0.6667, 0.6667, 0.1577], ["Ga", 0.8333, 1.0, 0.1577], ["Ga", 0.6667, 0.1667, 0.1577], ["Ga", 0.8333, 0.5, 0.1577], ["Ga", 0.0, 0.8333, 0.1577], ["Ga", 1.0, 0.3333, 0.1577], ["N", 0.0, 0.5, 0.1707], ["N", 0.1667, 0.8333, 0.1707], ["N", 0.0, 0.0, 0.1707], ["N", 0.1667, 0.3333, 0.1707], ["N", 0.3333, 0.6667, 0.1707], ["N", 0.3333, 0.1667, 0.1707], ["N", 0.5, 0.5, 0.1707], ["N", 0.6667, 0.8333, 0.1707], ["N", 0.5, 0.0, 0.1707], ["N", 0.6667, 0.3333, 0.1707], ["N", 0.8333, 0.6667, 0.1707], ["N", 0.8333, 0.1667, 0.1707], ["Ga", 0.0, 0.5, 0.2103], ["Ga", 0.1667, 0.8333, 0.2103], ["Ga", 0.0, 0.0, 0.2103], ["Ga", 0.1667, 0.3333, 0.2103], ["Ga", 0.3333, 0.6667, 0.2103], ["Ga", 0.3333, 0.1667, 0.2103], ["Ga", 0.5, 0.5, 0.2103], ["Ga", 0.6667, 0.8333, 0.2103], ["Ga", 0.5, 0.0, 0.2103], ["Ga", 0.6667, 0.3333, 0.2103], ["Ga", 0.8333, 0.6667, 0.2103], ["Ga", 0.8333, 0.1667, 0.2103], ["N", 0.1667, 0.6667, 0.2232], ["N", 0.3333, 1.0, 0.2232], ["N", 0.1667, 0.1667, 0.2232], ["N", 0.3333, 0.5, 0.2232], ["N", 0.5, 0.8333, 0.2232], ["N", 0.5, 0.3333, 0.2232], ["N", 0.6667, 0.6667, 0.2232], ["N", 0.8333, 1.0, 0.2232], ["N", 0.6667, 0.1667, 0.2232], ["N", 0.8333, 0.5, 0.2232], ["N", 0.0, 0.8333, 0.2232], ["N", 1.0, 0.3333, 0.2232], ["H", 0.3333, 1.0, 0.2439], ["H", 0.1667, 0.1667, 0.2439], ["H", 0.3333, 0.5, 0.2439], ["H", 0.5, 0.8333, 0.2439], ["H", 0.6667, 0.6667, 0.2439], ["H", 0.6667, 0.1667, 0.2439], ["H", 0.8333, 0.5, 0.2439], ["H", 0.0, 0.8333, 0.2439], ["H", 1.0, 0.3333, 0.2439], ["O", 0.0217, 0.4941, 0.603], ["Sc", 0.485, 0.8788, 0.6369], ["O", 0.5039, 0.5033, 0.9621], ["O", 0.6463, 0.0027, 0.9169], ["O", 0.0201, 0.5025, 0.8428], ["O", 0.0679, 0.388, 0.7626], ["O", 0.1581, 0.1626, 0.7593], ["O", 0.3316, 0.1595, 0.6066], ["O", 0.7873, 0.5248, 0.868], ["O", 0.274, 0.7804, 0.6547], ["O", 0.8312, 0.8734, 0.6493], ["O", 0.6728, 0.5159, 0.9212], ["O", 0.1882, 0.5143, 0.6477], ["Nb", 0.168, 0.1534, 0.9373], ["O", 0.8281, 0.8057, 0.9137], ["Sc", 0.1786, 0.6901, 0.9406], ["O", 0.0165, 0.1749, 0.6493], ["O", 0.9957, 0.654, 0.6471], ["Sc", 0.5974, 0.3131, 0.8064], ["O", 0.628, 0.1389, 0.7], ["O", 0.1664, 0.3455, 0.963], ["Sc", 0.3392, 0.5062, 0.9395], ["O", 0.9711, 0.2406, 0.8149], ["O", 0.1757, 0.8255, 0.9637], ["Sc", 0.0254, 0.3495, 0.6273], ["Sc", 0.867, 0.5825, 0.78], ["Nb", 0.4811, 0.1702, 0.6309], ["O", 0.1645, 0.499, 0.9223], ["O", 0.5227, 0.7196, 0.6518], ["O", 0.8505, 0.7603, 0.696], ["O", 0.0985, 0.9381, 0.6503], ["Nb", 0.1281, 0.0658, 0.7274], ["Nb", 0.9486, 0.628, 0.8442], ["O", 0.8917, 0.5133, 0.7028], ["Nb", 0.43, 0.3503, 0.6826], ["O", 0.6919, 0.0265, 0.6504], ["O", 0.7804, 0.2561, 0.8644], ["Sc", 0.048, 0.2821, 0.6878], ["O", 0.5691, 0.011, 0.7444], ["Nb", 0.935, 0.7737, 0.6339], ["O", 0.8516, 0.203, 0.9623], ["Sc", 0.7317, 0.0477, 0.7188], ["O", 0.7519, 0.6332, 0.6526], ["Nb", 0.6686, 0.3316, 0.8769], ["O", 0.0045, 0.664, 0.9197], ["O", 0.5294, 0.3141, 0.7124], ["Sc", 0.6919, 0.1582, 0.7701], ["Sc", 0.5005, 0.3391, 0.9391], ["O", 0.3334, 0.1856, 0.9619], ["Sc", 0.159, 0.1289, 0.631], ["O", 0.6413, 0.4779, 0.7855], ["Sc", 0.6807, 0.1711, 0.939], ["O", 0.8528, 0.3472, 0.9197], ["O", 0.8326, 0.1011, 0.7594], ["Sc", 0.6315, 0.4148, 0.7471], ["O", 0.0038, 0.0961, 0.7078], ["O", 0.3508, 0.7013, 0.6058], ["O", 0.6951, 0.1887, 0.8102], ["O", 0.3554, 0.8155, 0.9183], ["Nb", 0.6911, 0.6885, 0.9367], ["O", 0.872, 0.1799, 0.6045], ["O", 0.7958, 0.3685, 0.7549], ["O", 0.1943, 0.3423, 0.6074], ["Sc", 0.7611, 0.3222, 0.6832], ["Nb", 0.5142, 0.8521, 0.9356], ["O", 0.0294, 0.8845, 0.7394], ["Nb", 0.8708, 0.3145, 0.8298], ["O", 0.8118, 0.6596, 0.9635], ["O", 0.664, 0.3294, 0.9616], ["O", 0.9896, 0.9904, 0.6066], ["O", 0.1247, 0.4842, 0.7073], ["O", 0.3308, 0.333, 0.9219], ["Sc", 0.248, 0.9349, 0.6729], ["O", 0.5132, 0.5393, 0.6022], ["O", 0.3468, 0.6746, 0.9626], ["Sc", 0.636, 0.495, 0.6254], ["O", 0.5711, 0.2426, 0.9087], ["Sc", 0.4809, 0.1119, 0.7264], ["O", 0.0234, 0.6168, 0.7509], ["O", 0.4956, 0.0262, 0.6069], ["O", 0.6639, 0.8165, 0.9622], ["O", 0.6782, 0.8662, 0.6996], ["Sc", 0.8462, 0.5161, 0.9408], ["Nb", 0.0079, 0.3386, 0.9363], ["O", 0.6777, 0.891, 0.6042], ["O", 0.5314, 0.2156, 0.7664], ["O", 0.8873, 0.2612, 0.7129], ["Nb", 0.8173, 0.0156, 0.6287], ["O", 0.5207, 0.6799, 0.9214], ["Nb", 0.6637, 0.7286, 0.6767], ["O", 0.4474, 0.4362, 0.6482], ["Sc", 0.0147, 0.8288, 0.9034], ["O", 0.7906, 0.6145, 0.7445], ["O", 0.552, 0.5531, 0.6939], ["O", 0.5351, 0.9987, 0.9628], ["Sc", 0.0922, 0.5892, 0.6766], ["O", 0.2603, 0.3099, 0.6956], ["O", 0.5496, 0.2872, 0.8486], ["O", 0.0046, 0.5032, 0.9628], ["Sc", 0.0145, 0.2033, 0.7762], ["O", 0.3328, 0.1713, 0.6581], ["O", 0.4514, 0.0295, 0.6559], ["Sc", 0.162, 0.6771, 0.6208], ["O", 0.9531, 0.712, 0.8116], ["O", 0.9337, 0.3618, 0.6633], ["Nb", 0.9424, 0.706, 0.7177], ["O", 0.1127, 0.8098, 0.6041], ["O", 0.0402, 0.0393, 0.9636], ["Nb", 0.9905, 0.4441, 0.736], ["O", 0.2829, 0.0513, 0.7112], ["O", 0.8149, 0.4433, 0.8138], ["O", 0.1187, 0.7661, 0.6981], ["O", 0.1564, 0.0239, 0.9132], ["O", 0.8182, 0.6633, 0.6035], ["O", 0.0348, 0.2037, 0.9197], ["Sc", 0.3665, 0.5408, 0.6282], ["O", 0.0436, 0.7808, 0.8657], ["O", 0.6077, 0.3227, 0.6559], ["O", 0.6233, 0.3214, 0.6051]]}, "structure_after_r2scan": {"lattice_angstrom": [[9.567, 5.524, 0.0], [-9.567, 5.524, 0.0], [0.0, 0.0, 49.403]], "sites_fractional": [["Ga", 0.9993, 0.4963, 0.5667], ["Ga", 0.1583, 0.8317, 0.5682], ["Ga", 0.9971, 0.9968, 0.5686], ["Ga", 0.1703, 0.3337, 0.5694], ["Ga", 0.3367, 0.671, 0.5678], ["Ga", 0.3329, 0.1652, 0.5682], ["Ga", 0.5001, 0.5036, 0.5661], ["Ga", 0.6672, 0.8362, 0.5677], ["Ga", 0.499, 0.001, 0.569], ["Ga", 0.6619, 0.3294, 0.5683], ["Ga", 0.8318, 0.666, 0.5665], ["Ga", 0.8368, 0.1668, 0.5675], ["N", 0.1672, 0.6681, 0.5552], ["N", 0.3305, 0.9973, 0.5556], ["N", 0.1659, 0.1648, 0.556], ["N", 0.3316, 0.502, 0.5549], ["N", 0.5012, 0.8371, 0.5551], ["N", 0.4974, 0.3327, 0.5548], ["N", 0.6676, 0.6708, 0.5542], ["N", 0.8345, 0.0003, 0.5546], ["N", 0.6676, 0.1661, 0.5558], ["N", 0.8302, 0.4961, 0.5553], ["N", 0.9961, 0.833, 0.5541], ["N", 0.0033, 0.3315, 0.5546], ["Ga", 0.1672, 0.6673, 0.5156], ["Ga", 0.3329, 0.9994, 0.5159], ["Ga", 0.1664, 0.1665, 0.516], ["Ga", 0.3322, 0.5, 0.5155], ["Ga", 0.5003, 0.8341, 0.5155], ["Ga", 0.4995, 0.3329, 0.5153], ["Ga", 0.6671, 0.6679, 0.5151], ["Ga", 0.8338, 1.0, 0.5154], ["Ga", 0.6669, 0.1664, 0.5158], ["Ga", 0.8327, 0.4992, 0.5155], ["Ga", 0.9997, 0.8338, 0.5151], ["Ga", 0.0009, 0.3328, 0.5154], ["N", 0.0, 0.5, 0.5024], ["N", 0.1667, 0.8333, 0.5024], ["N", 0.0, 0.0, 0.5024], ["N", 0.1667, 0.3333, 0.5024], ["N", 0.3333, 0.6667, 0.5024], ["N", 0.3333, 0.1667, 0.5024], ["N", 0.5, 0.5, 0.5024], ["N", 0.6667, 0.8333, 0.5024], ["N", 0.5, 0.0, 0.5024], ["N", 0.6667, 0.3333, 0.5024], ["N", 0.8333, 0.6667, 0.5024], ["N", 0.8333, 0.1667, 0.5024], ["Ga", 0.0, 0.5, 0.4628], ["Ga", 0.1667, 0.8333, 0.4628], ["Ga", 0.0, 0.0, 0.4628], ["Ga", 0.1667, 0.3333, 0.4628], ["Ga", 0.3333, 0.6667, 0.4628], ["Ga", 0.3333, 0.1667, 0.4628], ["Ga", 0.5, 0.5, 0.4628], ["Ga", 0.6667, 0.8333, 0.4628], ["Ga", 0.5, 0.0, 0.4628], ["Ga", 0.6667, 0.3333, 0.4628], ["Ga", 0.8333, 0.6667, 0.4628], ["Ga", 0.8333, 0.1667, 0.4628], ["N", 0.1667, 0.6667, 0.4498], ["N", 0.3333, 1.0, 0.4498], ["N", 0.1667, 0.1667, 0.4498], ["N", 0.3333, 0.5, 0.4498], ["N", 0.5, 0.8333, 0.4498], ["N", 0.5, 0.3333, 0.4498], ["N", 0.6667, 0.6667, 0.4498], ["N", 0.8333, 1.0, 0.4498], ["N", 0.6667, 0.1667, 0.4498], ["N", 0.8333, 0.5, 0.4498], ["N", 0.0, 0.8333, 0.4498], ["N", 1.0, 0.3333, 0.4498], ["Ga", 0.1667, 0.6667, 0.4102], ["Ga", 0.3333, 1.0, 0.4102], ["Ga", 0.1667, 0.1667, 0.4102], ["Ga", 0.3333, 0.5, 0.4102], ["Ga", 0.5, 0.8333, 0.4102], ["Ga", 0.5, 0.3333, 0.4102], ["Ga", 0.6667, 0.6667, 0.4102], ["Ga", 0.8333, 1.0, 0.4102], ["Ga", 0.6667, 0.1667, 0.4102], ["Ga", 0.8333, 0.5, 0.4102], ["Ga", 0.0, 0.8333, 0.4102], ["Ga", 1.0, 0.3333, 0.4102], ["N", 0.0, 0.5, 0.3973], ["N", 0.1667, 0.8333, 0.3973], ["N", 0.0, 0.0, 0.3973], ["N", 0.1667, 0.3333, 0.3973], ["N", 0.3333, 0.6667, 0.3973], ["N", 0.3333, 0.1667, 0.3973], ["N", 0.5, 0.5, 0.3973], ["N", 0.6667, 0.8333, 0.3973], ["N", 0.5, 0.0, 0.3973], ["N", 0.6667, 0.3333, 0.3973], ["N", 0.8333, 0.6667, 0.3973], ["N", 0.8333, 0.1667, 0.3973], ["Ga", 0.0, 0.5, 0.3576], ["Ga", 0.1667, 0.8333, 0.3576], ["Ga", 0.0, 0.0, 0.3576], ["Ga", 0.1667, 0.3333, 0.3576], ["Ga", 0.3333, 0.6667, 0.3576], ["Ga", 0.3333, 0.1667, 0.3576], ["Ga", 0.5, 0.5, 0.3576], ["Ga", 0.6667, 0.8333, 0.3576], ["Ga", 0.5, 0.0, 0.3576], ["Ga", 0.6667, 0.3333, 0.3576], ["Ga", 0.8333, 0.6667, 0.3576], ["Ga", 0.8333, 0.1667, 0.3576], ["N", 0.1667, 0.6667, 0.3447], ["N", 0.3333, 1.0, 0.3447], ["N", 0.1667, 0.1667, 0.3447], ["N", 0.3333, 0.5, 0.3447], ["N", 0.5, 0.8333, 0.3447], ["N", 0.5, 0.3333, 0.3447], ["N", 0.6667, 0.6667, 0.3447], ["N", 0.8333, 1.0, 0.3447], ["N", 0.6667, 0.1667, 0.3447], ["N", 0.8333, 0.5, 0.3447], ["N", 0.0, 0.8333, 0.3447], ["N", 1.0, 0.3333, 0.3447], ["H", 0.3333, 1.0, 0.324], ["H", 0.1667, 0.1667, 0.324], ["H", 0.3333, 0.5, 0.324], ["H", 0.5, 0.8333, 0.324], ["H", 0.6667, 0.6667, 0.324], ["H", 0.6667, 0.1667, 0.324], ["H", 0.8333, 0.5, 0.324], ["H", 0.0, 0.8333, 0.324], ["H", 1.0, 0.3333, 0.324], ["Ga", 0.0021, 0.5006, 0.0006], ["Ga", 0.1678, 0.8338, 0.9995], ["Ga", 0.0033, 0.0029, 1.0], ["Ga", 0.1668, 0.3337, 0.0007], ["Ga", 0.3348, 0.6677, 0.0003], ["Ga", 0.3322, 0.1662, 0.9994], ["Ga", 0.5013, 0.5007, 1.0], ["Ga", 0.6668, 0.8323, 0.9998], ["Ga", 0.5007, 0.9981, 0.0001], ["Ga", 0.6663, 0.3322, 0.9999], ["Ga", 0.833, 0.6685, 0.0009], ["Ga", 0.8359, 0.1692, 0.9998], ["N", 0.168, 0.6662, 0.0134], ["N", 0.3359, 0.002, 0.0125], ["N", 0.1689, 0.1688, 0.0135], ["N", 0.3347, 0.5004, 0.0129], ["N", 0.5016, 0.8331, 0.0132], ["N", 0.5004, 0.3332, 0.0126], ["N", 0.6661, 0.6667, 0.0135], ["N", 0.834, 0.0008, 0.012], ["N", 0.6677, 0.1666, 0.0127], ["N", 0.8336, 0.5001, 0.0126], ["N", 0.0005, 0.8349, 0.0128], ["N", 0.0009, 0.3339, 0.0135], ["Ga", 0.167, 0.6667, 0.0525], ["Ga", 0.3338, 0.0005, 0.0521], ["Ga", 0.1673, 0.1671, 0.0526], ["Ga", 0.3336, 0.5002, 0.0524], ["Ga", 0.5002, 0.8333, 0.0525], ["Ga", 0.4998, 0.3332, 0.0522], ["Ga", 0.6663, 0.6666, 0.0526], ["Ga", 0.8334, 0.0001, 0.052], ["Ga", 0.6668, 0.1666, 0.0523], ["Ga", 0.8333, 0.4999, 0.0524], ["Ga", 0.0004, 0.8337, 0.0523], ["Ga", 0.0002, 0.3335, 0.0527], ["N", 0.0, 0.5, 0.0655], ["N", 0.1667, 0.8333, 0.0655], ["N", 0.0, 0.0, 0.0655], ["N", 0.1667, 0.3333, 0.0655], ["N", 0.3333, 0.6667, 0.0655], ["N", 0.3333, 0.1667, 0.0655], ["N", 0.5, 0.5, 0.0655], ["N", 0.6667, 0.8333, 0.0655], ["N", 0.5, 0.0, 0.0655], ["N", 0.6667, 0.3333, 0.0655], ["N", 0.8333, 0.6667, 0.0655], ["N", 0.8333, 0.1667, 0.0655], ["Ga", 0.0, 0.5, 0.1051], ["Ga", 0.1667, 0.8333, 0.1051], ["Ga", 0.0, 0.0, 0.1051], ["Ga", 0.1667, 0.3333, 0.1051], ["Ga", 0.3333, 0.6667, 0.1051], ["Ga", 0.3333, 0.1667, 0.1051], ["Ga", 0.5, 0.5, 0.1051], ["Ga", 0.6667, 0.8333, 0.1051], ["Ga", 0.5, 0.0, 0.1051], ["Ga", 0.6667, 0.3333, 0.1051], ["Ga", 0.8333, 0.6667, 0.1051], ["Ga", 0.8333, 0.1667, 0.1051], ["N", 0.1667, 0.6667, 0.1181], ["N", 0.3333, 1.0, 0.1181], ["N", 0.1667, 0.1667, 0.1181], ["N", 0.3333, 0.5, 0.1181], ["N", 0.5, 0.8333, 0.1181], ["N", 0.5, 0.3333, 0.1181], ["N", 0.6667, 0.6667, 0.1181], ["N", 0.8333, 1.0, 0.1181], ["N", 0.6667, 0.1667, 0.1181], ["N", 0.8333, 0.5, 0.1181], ["N", 0.0, 0.8333, 0.1181], ["N", 1.0, 0.3333, 0.1181], ["Ga", 0.1667, 0.6667, 0.1577], ["Ga", 0.3333, 1.0, 0.1577], ["Ga", 0.1667, 0.1667, 0.1577], ["Ga", 0.3333, 0.5, 0.1577], ["Ga", 0.5, 0.8333, 0.1577], ["Ga", 0.5, 0.3333, 0.1577], ["Ga", 0.6667, 0.6667, 0.1577], ["Ga", 0.8333, 1.0, 0.1577], ["Ga", 0.6667, 0.1667, 0.1577], ["Ga", 0.8333, 0.5, 0.1577], ["Ga", 0.0, 0.8333, 0.1577], ["Ga", 1.0, 0.3333, 0.1577], ["N", 0.0, 0.5, 0.1707], ["N", 0.1667, 0.8333, 0.1707], ["N", 0.0, 0.0, 0.1707], ["N", 0.1667, 0.3333, 0.1707], ["N", 0.3333, 0.6667, 0.1707], ["N", 0.3333, 0.1667, 0.1707], ["N", 0.5, 0.5, 0.1707], ["N", 0.6667, 0.8333, 0.1707], ["N", 0.5, 0.0, 0.1707], ["N", 0.6667, 0.3333, 0.1707], ["N", 0.8333, 0.6667, 0.1707], ["N", 0.8333, 0.1667, 0.1707], ["Ga", 0.0, 0.5, 0.2103], ["Ga", 0.1667, 0.8333, 0.2103], ["Ga", 0.0, 0.0, 0.2103], ["Ga", 0.1667, 0.3333, 0.2103], ["Ga", 0.3333, 0.6667, 0.2103], ["Ga", 0.3333, 0.1667, 0.2103], ["Ga", 0.5, 0.5, 0.2103], ["Ga", 0.6667, 0.8333, 0.2103], ["Ga", 0.5, 0.0, 0.2103], ["Ga", 0.6667, 0.3333, 0.2103], ["Ga", 0.8333, 0.6667, 0.2103], ["Ga", 0.8333, 0.1667, 0.2103], ["N", 0.1667, 0.6667, 0.2232], ["N", 0.3333, 1.0, 0.2232], ["N", 0.1667, 0.1667, 0.2232], ["N", 0.3333, 0.5, 0.2232], ["N", 0.5, 0.8333, 0.2232], ["N", 0.5, 0.3333, 0.2232], ["N", 0.6667, 0.6667, 0.2232], ["N", 0.8333, 1.0, 0.2232], ["N", 0.6667, 0.1667, 0.2232], ["N", 0.8333, 0.5, 0.2232], ["N", 0.0, 0.8333, 0.2232], ["N", 1.0, 0.3333, 0.2232], ["H", 0.3333, 1.0, 0.2439], ["H", 0.1667, 0.1667, 0.2439], ["H", 0.3333, 0.5, 0.2439], ["H", 0.5, 0.8333, 0.2439], ["H", 0.6667, 0.6667, 0.2439], ["H", 0.6667, 0.1667, 0.2439], ["H", 0.8333, 0.5, 0.2439], ["H", 0.0, 0.8333, 0.2439], ["H", 1.0, 0.3333, 0.2439], ["O", 0.0177, 0.4847, 0.6031], ["Sc", 0.4842, 0.8656, 0.6368], ["O", 0.4992, 0.4983, 0.9621], ["O", 0.6417, 0.9961, 0.9173], ["O", 0.022, 0.4792, 0.8445], ["O", 0.0722, 0.3751, 0.7623], ["O", 0.1677, 0.1593, 0.7566], ["O", 0.3281, 0.1477, 0.6063], ["O", 0.7866, 0.4974, 0.8689], ["O", 0.2762, 0.7693, 0.6545], ["O", 0.8289, 0.8587, 0.6496], ["O", 0.6667, 0.5109, 0.9219], ["O", 0.1829, 0.5023, 0.6475], ["Nb", 0.1628, 0.1469, 0.9373], ["O", 0.8236, 0.7992, 0.9139], ["Sc", 0.1735, 0.6845, 0.9409], ["O", 0.0149, 0.1632, 0.6488], ["O", 0.9939, 0.641, 0.6473], ["Sc", 0.6017, 0.293, 0.8073], ["O", 0.6309, 0.1193, 0.6999], ["O", 0.1625, 0.3408, 0.9631], ["Sc", 0.3347, 0.5006, 0.9395], ["O", 0.976, 0.2237, 0.8147], ["O", 0.1742, 0.8224, 0.9638], ["Sc", 0.02, 0.338, 0.6271], ["Sc", 0.8721, 0.5614, 0.781], ["Nb", 0.4767, 0.1561, 0.6307], ["O", 0.1596, 0.4934, 0.9223], ["O", 0.521, 0.7039, 0.652], ["O", 0.8432, 0.7358, 0.6967], ["O", 0.0954, 0.9245, 0.6506], ["Nb", 0.1397, 0.0716, 0.724], ["Nb", 0.9499, 0.6041, 0.8452], ["O", 0.8957, 0.5, 0.704], ["Nb", 0.4374, 0.3336, 0.6827], ["O", 0.6916, 0.0109, 0.6506], ["O", 0.7796, 0.2275, 0.8648], ["Sc", 0.0432, 0.2696, 0.6875], ["O", 0.5774, 0.9965, 0.7444], ["Nb", 0.9321, 0.7596, 0.6343], ["O", 0.8483, 0.1985, 0.9625], ["Sc", 0.7385, 0.0329, 0.719], ["O", 0.7487, 0.617, 0.6529], ["Nb", 0.6689, 0.3055, 0.8772], ["O", 0.9991, 0.6596, 0.9204], ["O", 0.5456, 0.3028, 0.7118], ["Sc", 0.6985, 0.1429, 0.7703], ["Sc", 0.4959, 0.3326, 0.9389], ["O", 0.3289, 0.1806, 0.9619], ["Sc", 0.1569, 0.1148, 0.6314], ["O", 0.6503, 0.4596, 0.7866], ["Sc", 0.6751, 0.1635, 0.9397], ["O", 0.8478, 0.3399, 0.9196], ["O", 0.8415, 0.0908, 0.759], ["Sc", 0.6386, 0.4006, 0.7479], ["O", 0.9959, 0.0847, 0.7072], ["O", 0.349, 0.6903, 0.6059], ["O", 0.6993, 0.1708, 0.8104], ["O", 0.3502, 0.8096, 0.9185], ["Nb", 0.6864, 0.6829, 0.937], ["O", 0.8674, 0.1683, 0.6046], ["O", 0.8037, 0.3573, 0.7563], ["O", 0.1914, 0.3359, 0.6071], ["Sc", 0.7594, 0.3085, 0.6849], ["Nb", 0.5084, 0.8451, 0.9357], ["O", 0.0398, 0.8861, 0.7358], ["Nb", 0.8745, 0.2923, 0.8309], ["O", 0.8078, 0.6545, 0.9637], ["O", 0.6598, 0.3247, 0.9619], ["O", 0.9877, 0.9815, 0.6065], ["O", 0.1267, 0.4684, 0.7069], ["O", 0.3257, 0.327, 0.922], ["Sc", 0.2497, 0.9226, 0.6727], ["O", 0.5088, 0.5272, 0.6025], ["O", 0.3425, 0.6694, 0.9627], ["Sc", 0.6304, 0.4822, 0.6255], ["O", 0.5685, 0.2321, 0.9094], ["Sc", 0.4863, 0.0949, 0.7265], ["O", 0.0312, 0.6068, 0.7511], ["O", 0.4927, 0.0147, 0.6067], ["O", 0.6584, 0.8109, 0.9623], ["O", 0.6759, 0.8469, 0.7], ["Sc", 0.8395, 0.5095, 0.9407], ["Nb", 0.0033, 0.3328, 0.9365], ["O", 0.676, 0.8783, 0.6044], ["O", 0.5386, 0.2006, 0.766], ["O", 0.8867, 0.2512, 0.7131], ["Nb", 0.8175, 0.0033, 0.6288], ["O", 0.5152, 0.6737, 0.9215], ["Nb", 0.661, 0.7117, 0.6769], ["O", 0.4382, 0.4172, 0.6486], ["Sc", 0.0092, 0.8211, 0.9031], ["O", 0.7977, 0.6027, 0.746], ["O", 0.545, 0.5326, 0.6937], ["O", 0.5305, 0.9931, 0.963], ["Sc", 0.0899, 0.5757, 0.6769], ["O", 0.2616, 0.2731, 0.6978], ["O", 0.5512, 0.2625, 0.8487], ["O", 0.9998, 0.4982, 0.9628], ["Sc", 0.0221, 0.1907, 0.7758], ["O", 0.329, 0.1525, 0.6573], ["O", 0.4541, 0.0185, 0.6557], ["Sc", 0.1606, 0.6665, 0.6211], ["O", 0.959, 0.6898, 0.8128], ["O", 0.9286, 0.3465, 0.6634], ["Nb", 0.9474, 0.6992, 0.719], ["O", 0.1096, 0.7985, 0.6043], ["O", 0.0357, 0.034, 0.9635], ["Nb", 0.9949, 0.4334, 0.736], ["O", 0.2916, 0.0393, 0.7101], ["O", 0.8195, 0.4224, 0.8153], ["O", 0.1185, 0.7518, 0.6978], ["O", 0.1508, 0.0171, 0.9131], ["O", 0.8148, 0.6525, 0.6037], ["O", 0.0301, 0.1981, 0.9198], ["Sc", 0.3615, 0.5258, 0.6284], ["O", 0.0385, 0.7588, 0.8664], ["O", 0.5994, 0.3091, 0.6569], ["O", 0.6209, 0.3105, 0.6055]]}, "definitions": "The barrier for holes is the channel's valence edge less the insulator's, and that for electrons is the insulator's conduction edge less the channel's. By our own rule, the glass's valence edge passes over one filled level for every 20 anions, which in oxides usually puts it 0.2 to 0.7 eV under the highest, and with nitrogen can put it further. Its conduction edge passes over up to as many empty levels that are spread over fewer than ten atoms.", "notes_on_the_results": {"known_limit": "Against 12 measured cases on GaN and SiC, ten of this method's conduction edges were within about 0.8 eV, as often high as low. MgO's was about 3 eV too low, and that of an oxide of Al and Ti 1.5 eV too high. So a change in the barrier for electrons between insulators was no better than predicting none. "}, "run_times": ["r²SCAN and HSE06 on the channel's crystal (4 atoms): 11 s on 16 vCPUs (Intel Xeon).", "melt, quench and vibrations of the glass with PET-MAD, 6 runs (104 atoms): 2,080 to 2,595 s each on 4 vCPUs (AMD EPYC).", "r²SCAN relaxation of the glass in the DFT code, 6 runs (104 atoms): 195 to 730 s each on 16 vCPUs (AMD EPYC, Intel Xeon).", "levels of the glass in the DFT code, once with HSE06 and twice with dielectric-dependent PBE0, 6 runs (104 atoms): 246 to 1,120 s each on 16 vCPUs (AMD EPYC, Intel Xeon).", "melt and quench of the insulator on the channel with PET-MAD, 10 runs (287 atoms): 770 to 1,794 s each on 16 vCPUs (AMD EPYC, Intel Xeon).", "r²SCAN relaxation of the stack in the DFT code, 10 runs (377 atoms): 385 to 1,036 s each on 16 vCPUs (AMD EPYC, Intel Xeon)."]}